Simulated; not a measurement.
{"material": "amorphous Zr₅₇Sc₃₅Sr₈ oxide", "nominal_atomic_percent": {"O": 63.57, "Sc": 12.75, "Sr": 2.91, "Zr": 20.77}, "how_its_cells_were_made": "The learned potential PET-MAD-S 1.6 cooled 6 melts of about 99 atoms (starting temperature 3700 to 4100 K) at 81 to 90 K/ps, with its pressure corrected to DFT's, to 45% of their starting temperature, and then to 300 K in a few ps. VASP, in r²SCAN+rVV10 without spin, then relaxed each glass's atoms and volume at 0 K. Springs kept the hot anions from pairing. So fast a quench leaves more disorder than a real glass has, and the composition may really crystallise or unmix.", "cell": "Number 4 of 6. One cell's values scatter about the glass's.", "atoms_in_the_cell": {"O": 63, "Sc": 12, "Sr": 3, "Zr": 21}, "structure": {"method": "A learned potential's quench, last relaxed in r²SCAN+rVV10 by our DFT code.", "cubic_cell_side_angstrom": 10.876, "positions_angstrom": {"O": [[4.01, 2.8, 2.07], [1.75, 4.87, 8.03], [8.92, 3.25, 10.73], [1.71, 1.97, 3.45], [0.75, 2.72, 10.41], [2.76, 7.87, 7.42], [6.28, 4.47, 0.1], [9.54, 2.54, 7.8], [3.18, 3.18, 5.25], [8.03, 2.81, 2.55], [6.21, 1.62, 0.21], [1.32, 10.54, 9.58], [4.48, 10.11, 7.03], [7.7, 5.04, 7.94], [9.54, 10.33, 7.63], [2.7, 10.81, 4.55], [10.06, 5.11, 9.21], [10.31, 5.95, 6.35], [6.06, 4.76, 3.13], [1.77, 7.42, 0.16], [8.84, 5.48, 1.29], [5.91, 6.31, 5.33], [3.64, 1.89, 9.88], [4.42, 8.4, 4.53], [4.37, 1.77, 7.43], [8.44, 6.44, 4.1], [7.62, 7.55, 7.09], [6.34, 8.57, 0.14], [2.26, 0.68, 1.22], [8.36, 7.19, 9.76], [6.93, 2.48, 8.63], [5.37, 7.19, 8.59], [3.68, 5.52, 6.34], [4.77, 4.49, 8.46], [9.26, 0.62, 10.34], [0.2, 7.66, 8.12], [6.87, 9.88, 5.38], [5.88, 3.76, 6.15], [1.88, 10.64, 6.97], [10.28, 4.19, 3.16], [3.38, 5.2, 3.22], [2.63, 8.66, 2.31], [7.52, 10.66, 1.46], [3.68, 4.3, 10.79], [6.76, 10.42, 9.09], [10.25, 1.77, 1.82], [0.37, 3.06, 5.26], [1.43, 4.58, 1.57], [8.49, 3.49, 4.98], [1.72, 2.31, 7.58], [9.3, 8.7, 4.88], [1.34, 5.83, 4.65], [6.74, 8.51, 3.06], [5.27, 1.01, 4.28], [1.13, 8.25, 5.4], [10.66, 0.56, 5.09], [7.58, 1.14, 6.58], [8.45, 0.6, 3.92], [0.16, 9.75, 1.04], [4.84, 10.39, 2.08], [4.21, 6.72, 1.34], [0.13, 7.34, 2.63], [3.89, 9.93, 10.13]], "Sc": [[6.85, 8.37, 9.04], [8.27, 0.84, 8.62], [10.38, 3.99, 1.15], [2.58, 2.79, 0.53], [6.68, 10.61, 3.3], [4.68, 8.35, 2.56], [1.53, 4.02, 3.75], [3.21, 0.32, 8.58], [2.21, 9.4, 0.39], [8.13, 5.04, 10.34], [8.11, 4.71, 3.14], [0.51, 9.6, 7.97]], "Sr": [[3.36, 6.46, 9.57], [8.68, 8.17, 1.23], [0.66, 9.79, 3.39]], "Zr": [[0.22, 3.47, 8.6], [7.82, 3.28, 6.84], [5.59, 0.68, 6.22], [5.89, 5.85, 7.3], [0.2, 0.66, 0.26], [1.58, 6.46, 6.64], [1.56, 1.47, 5.61], [9.36, 6.64, 8.02], [8.87, 10.52, 5.68], [9.77, 2.27, 3.92], [10.4, 6.89, 4.49], [5.37, 2.99, 9.77], [3.11, 9.13, 5.84], [3.51, 1.03, 2.93], [3.35, 3.61, 7.26], [4.78, 4.8, 1.54], [7.16, 7.84, 4.93], [1.96, 6.67, 1.96], [4.69, 4.69, 4.68], [5.73, 10.43, 0.09], [8.11, 1.71, 0.96]]}}, "density": {"method": "The volume that VASP's r²SCAN+rVV10 gave after the learned potential's quench.", "known_error": "It was 4% from the measured density (root mean square) in 45 oxide glasses and dense films.", "g_per_cm3": 4.81}, "thermal_conductivity": {"method": "Calculated by the harmonic theory of Allen and Feldman, in r²SCAN+rVV10 without spin, by our plane-wave PAW DFT code. That relaxed the cell's atoms again at its volume, to 0.003 eV/Å, and found its force constants by perturbation theory, at 500 eV and Γ. They were interpolated to 4×4×4 wavevectors, with the long-ranged forces of the Born charges. A mode's diffusivity sums its couplings to the others by the heat flux, and we gave that sum's delta function a Gaussian's standard deviation of 1.1 meV, which is four spacings of the lower half of the modes. The modes have Bose–Einstein statistics, and the structure is frozen at every temperature. Anharmonicity, the long free paths of sound waves, any electrons' heat and a film's interfaces are left out.", "known_error": "It usually reads low, and it failed its check on films. For about 55 bulk oxide glasses at room temperature, it gave a median 0.8 of the measured value, and 0.65 to 1.1 for eight in ten. About a quarter of those were measured as diffusivities, which we multiplied by our own heat capacities. For 19 oxide and nitride films the median was 0.8 too, but that range was 0.5 to 1.6, and it predicted the changes between one laboratory's films no better than assuming none. In–Zn and In–Ga–Zn oxides read 0.45 to 0.75, and no oxide of Hf or Zr could be checked. Other temperatures are nearly unchecked, and the cold values can be much lower still, as Si₃N₄'s was at 100 K.", "at_300_k_w_per_m_k": 0.987, "along_x_y_and_z_at_300_k_w_per_m_k": [1.05, 0.929, 0.979], "by_temperature_w_per_m_k": {"100 K": 0.477, "150 K": 0.681, "200 K": 0.823, "250 K": 0.92, "300 K": 0.987, "400 K": 1.07, "500 K": 1.11, "600 K": 1.14}}, "dielectric_response": {"method": "Perturbation theory in r²SCAN+rVV10 by our DFT code, on a shifted 2×2×2 mesh, with the ions' part from the harmonic modes at Γ. One soft mode can dominate that part in a cell.", "known_error": "These weren't themselves checked against measurements. In 356 oxide cells both constants were a median 2% above those of a method in VASP, whose static constant erred by about 25% against measured oxides. That one was 1.6 to 1.8 times too high for five of nine films with much La or Zr, and only 0.4 to 0.6 of the four highest measured constants, those of Nb₂O₅, SrTa₂O₆, LaLuO₃ and a bismuth borate.", "electronic_dielectric_constant": 4.35, "static_dielectric_constant": 24.2, "mean_born_charges_e": {"O": -2.52, "Sc": 3.78, "Sr": 2.65, "Zr": 5.03}}, "run_times": ["r²SCAN+rVV10 relaxation, perturbation theory with a field and Allen–Feldman sums in our DFT code (99 atoms): 550 s on 16 vCPUs (AMD EPYC)."]}